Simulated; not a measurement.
{"formula": "Ag3AuO2", "space_group": "R-3m", "property": "lattice thermal conductivity", "of": {"temperature_K": 600}, "method": {"name": "the phonons' Boltzmann equation with three-phonon, four-phonon and isotope scattering, and wave-like tunnelling between branches, on forces from r²SCAN", "program": "The DFT code, phono3py 4.13 and FourPhonon 1.3, with our own scripts for the force constants", "known_error": "In our tests near 300 K, some in PBEsol, crystals that were too anharmonic for this method or had imaginary modes came out at 0.3 to 4 times the measured value."}, "notes": ["Ag and Au are ordered here on sites with like surroundings, over which a real sample may mix them at random. The conductivity is the ordered model's. Scattering by disorder is left out, so the disordered alloy's may be several times lower, above all where it mixes unlike masses.", "Wavevectors q are in the reciprocal axes of the conventional cell.", "The values leave out spin–orbit coupling.", "The remaining notes are on the crystal's structure and ground state.", "r²SCAN puts Cu's and Ag's filled d levels too high, so such a compound's gap is typically 0.8 to 1.5 eV too narrow, and can close."], "caution": "Some of these results are doubtful; see the notes after them.", "values": {"conductivity_W_per_m_K": null}, "structure": {"cell": {"a": 7.059, "c": 7.408}, "sites": [["Ag", "9d", 0.5, 0, 0.5], ["Au", "3b", 0, 0, 0.5], ["O", "6c", 0, 0, 0.2296]], "relaxed_in": "r²SCAN", "starting_structure": "a calculated one, made by putting other elements into a structure from the Materials Project or the Crystallography Open Database and relaxing it with the learned potential PET-OMat"}, "ground_state": {"method": "r²SCAN", "program": "dft", "energy_above_hull_meV_per_atom": 21, "magnetic_order": "none"}, "notes_on_the_results": {"notes": ["The conductivity isn't settled, since in displacements as large as thermal motion's at 600 K the cubic forces are 30.7% of the harmonic ones, and we trust force constants of the lattice at rest only up to 30%. The fitted force constants give no imaginary phonon.", "Its phonons' widths are on average 43.1% of their frequencies, counting none as over 100%, where we trust this perturbation theory only up to 8%. Without four-phonon scattering, whose calculated rates are unsure once they are so high, the mean width would be 15.9%. The solution itself came to 0.98 W/(m K), as a mean over directions. That and the figures below may be far off, and count as no values. In our tests, crystals that were too anharmonic mostly came out at 0.4 to 0.9 times their measured conductivities, but CuI at 4 times. The force constants were fitted to the forces in 124 randomly displaced supercells, with Born charges found by perturbation theory with r²SCAN.", "By direction, the solution came to 1.14 W/(m K) in the plane of a and b, and 0.67 along c.", "The heat capacity is 2.24 MJ/(m³ K). In displacements as large as classical thermal motion's, the cubic forces are 31% of the harmonic ones. The strongest bonds set that figure, which says little of a loosely held atom. Over all the modes, most of which carry little heat, the phonons' widths are on average 43.1% of their frequencies, and would be 15.9% without four-phonon scattering. Four-phonon collisions make 49% of the scattering of those that carry the heat.", "Half of the heat is carried by phonons below 145 cm⁻¹, and nine tenths below 218, in a spectrum that reaches 589 and whose widest gap runs from 241 to 407. Half is carried by free paths of over 1.9 nm, in modes that hold 5.2% of the heat capacity. Half is carried by phonons that are faster than 2.5 km/s, and half by those that live longer than 0.73 ps. These medians follow whichever modes still carry the heat, so more scattering can raise them.", "By frequency, in steps of 50 cm⁻¹ from zero, the shares of the heat are 9, 11, 33, 24, 19, 0, 0, 0 and 1%, with 4% above 450. By branch, counted from the lowest at each wavevector, the first 6 carry 2, 3, 3, 1, 1 and 0%, and the other 12 together 90%.", "These are the 8 modes with the largest shares of the heat on this mesh of 2,187 wavevectors, each with its number of equivalent wavevectors, its frequency, speed and lifetime, and their joint share: branch 3 at q = (1/9, 0, 0), ×6, 20 cm⁻¹, 3.2 km/s, 2.6 ps, 1.1%; branch 1 at q = (1/9, 0, 0), ×6, 1 cm⁻¹, 1.5 km/s, 5.4 ps, 0.5%; branch 3 at q = (1/9, 0, 1/9), ×6, 24 cm⁻¹, 2.9 km/s, 1.7 ps, 0.5%; branch 11 at q = (2/9, 2/9, 2/3), ×12, 138 cm⁻¹, 3.4 km/s, 0.80 ps, 0.4%; branch 12 at q = (2/9, 2/3, 2/9), ×12, 212 cm⁻¹, 2.8 km/s, 1.1 ps, 0.4%; branch 3 at q = (0, 1/9, 1/9), ×6, 25 cm⁻¹, 3.0 km/s, 1.3 ps, 0.4%; branch 12 at q = (1/9, 2/3, 4/9), ×12, 215 cm⁻¹, 2.6 km/s, 1.2 ps, 0.4%; branch 11 at q = (5/9, 2/9, 2/9), ×12, 138 cm⁻¹, 3.4 km/s, 0.69 ps, 0.4%. The modes nearest Γ also stand for the longer waves that the mesh misses, so their shares, and those of the lowest frequencies, depend on the mesh. The four-phonon rates are sampled at random, so the lifetime and share of a mode that is scattered mostly that way can be far off.", "It would be 65% higher without four-phonon scattering, the same with one isotope of each element, and 2% lower by relaxation times, which treat every collision as resisting the flow. Tunnelling between modes gives 48% of it, or 0.47 W/(m K), which is left out of the shares of the heat above. In grains of 100 nm, whose walls scatter every phonon, it is 0.98 W/(m K), or 100% as much. That includes 0.47 W/(m K) of tunnelling, which was calculated again with the walls' scattering added to the modes' widths. Of the heat in those grains, tunnelling aside, half is carried below 145 cm⁻¹ and nine tenths below 218, and the lowest three branches carry 8%. With tunnelling, the conductivity within such a grain is 1.13 W/(m K) along a, 1.13 along b and 0.67 along c. Tunnelling isn't calculated again for the mean values without four-phonon scattering and with one isotope of each element, but is held at 0.47 W/(m K).", "By the fitted force constants, the lowest optical mode at Γ is 41 cm⁻¹, moving the atoms mostly perpendicular to c, with 100% of its kinetic energy on Ag; and the lowest mode of the waves that double the cell, at q = (1/2, 0, 1/2), is 16 cm⁻¹, moving the atoms mostly perpendicular to c, with 92% of its kinetic energy on Ag. Under 40 cm⁻¹ the fit can be off by tens of cm⁻¹, and can hide a weak instability. A mode can be low because its atoms are heavy, so these shares needn't show which atom is held most loosely.", "At 600 K its phonons are strongly damped. Heat then also shifts their frequencies, which is left out, and can change the value by a third or more.", "In its harmonic spectrum, by frozen waves, a mode at Γ or on the zone's boundary is too soft, beside the calculation's noise, to be sure of its frequency or that it's real."]}, "run_times": {"this_property": ["Drawing of randomly displaced supercells: 1 s on 4 vCPUs (Intel Xeon).", "r²SCAN single point, 116 runs: from 12 s (18 atoms, 18 k-points) to 42 s (30 atoms, 16 k-points) on 4 vCPUs (AMD EPYC), summing to 49 min.", "r²SCAN single point, 12 runs (30 atoms): from 6 s (18 k-points) to 19 s (36 k-points) on 16 vCPUs (AMD EPYC), summing to 2.4 min.", "r²SCAN DFPT permittivity and Born charges with their ground state (6 atoms, 500 k-points, 10×10×10 k-mesh for the density and further k-points of its own for the field's response): 38 s on 16 vCPUs (AMD EPYC).", "phono3py and FourPhonon, phonon Boltzmann transport with three-phonon scattering and randomly sampled four-phonon processes, after a fit of force constants to given forces (6 atoms, 2,187 three-phonon q-points): 3.3 min on 16 vCPUs (AMD EPYC).", "Together these used 4.9 vCPU-hours."]}}